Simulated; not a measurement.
{"formula": "TbNiZn", "space_group": "P-62m", "property": "Bader charges", "method": {"name": "r²SCAN, with Bader's analysis of the density", "program": "our DFT code", "known_error": "In our tests on ten compounds of lanthanides with 4f in the core, our DFT code's charge on the lanthanide was 0.03 to 0.08 e higher than VASP's, and no other element's differed by more."}, "notes": ["Sites are numbered by element in the order of the structure's list, and are given only where an element's atoms differ by 0.05 e or more.", "A Bader charge is not an oxidation state: in a salt it's usually smaller, and in an alloy it also counts how the atoms share the space.", "Our own script averages the atoms' charges, and gives any maximum of the density on a bond between two like atoms of a non-metal or metalloid to those atoms.", "Electrons between the atoms, as in an electride, count as an atom's unless the density has a maximum there.", "The remaining notes are on the crystal's structure and ground state.", "Tb is calculated as trivalent, with its 4f electrons held in the core, so their moment and levels are left out. Its PAW file is pslibrary's, regenerated with an added f projector that was set by agreement with VASP."], "values": {"mean_charges_e": {"Tb": 1.41, "Ni": -1.05, "Zn": -0.35}, "charges_of_unlike_sites_e": {"Ni1": -0.81, "Ni2": -1.18}, "mean_basin_volumes_Å3": {"Tb": 17.1, "Ni": 18.3, "Zn": 17.2}}, "structure": {"cell": {"a": 6.99, "c": 3.732}, "sites": [["Tb", "3f", 0.4108, 0, 0], ["Ni", "1a", 0, 0, 0], ["Ni", "2d", "1/3", "2/3", 0.5], ["Zn", "3g", 0.7608, 0, 0.5]], "relaxed_in": "r²SCAN", "starting_structure": "a calculated one from the Materials Project"}, "ground_state": {"method": "r²SCAN", "program": "our DFT code", "energy_above_hull_meV_per_atom": 4, "magnetic_order_without_4f_moments": "none"}, "run_times": {"this_property": ["Our DFT code, r²SCAN single point with Bader charges (9 atoms, 637 k-points): 30 s on 4 vCPUs (AMD EPYC)."]}}